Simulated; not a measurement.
{"formula": "Mo2TeSe2S", "space_group": "P3m1", "property": "plasma frequency and Fermi velocity", "method": {"name": "r²SCAN+rVV10", "program": "The DFT code and BoltzTraP2 26.3.1", "known_error": "In our tests on 28 metals, its plasma frequencies missed the measured ones by 13% in the median and were mostly too high, most of all in the magnets Fe and FeSn, at 1.7 and 2.6 times the measured."}, "notes": ["BoltzTraP2 interpolated the bands from 305 irreducible k-points. The sums over the Fermi surface are at 300 K, without spin–orbit coupling. The plasma frequency is Drude's, unscreened. All electrons are taken to have one mean free path λ, which isn't calculated. Correlations that make electrons heavier are left out."], "caution": "Some of these results are doubtful; see the notes after them.", "structure": {"cell": {"a": 3.324, "c": 26.439}, "sites": [["Mo", "1a", 0, 0, 0], ["Mo", "1a", 0, 0, 0.4855], ["Mo", "1b", "1/3", "2/3", 0.2386], ["Mo", "1b", "1/3", "2/3", 0.7473], ["Te", "1a", 0, 0, 0.6761], ["Te", "1a", 0, 0, 0.8185], ["Se", "1a", 0, 0, 0.1761], ["Se", "1a", 0, 0, 0.301], ["Se", "1b", "1/3", "2/3", 0.423], ["Se", "1b", "1/3", "2/3", 0.548], ["S", "1b", "1/3", "2/3", 0.0571], ["S", "1b", "1/3", "2/3", 0.9429]], "relaxed_in": "r²SCAN+rVV10", "starting_structure": "a calculated one from the Alexandria database"}, "values": {"plasma_frequency_eV": 0.55, "rms_fermi_velocity_1e5_m_per_s": 1.91, "resistivity_times_mean_free_path_1e-16_ohm_m2": 332, "lowest_plasma_frequency_eV": 0.0, "highest_plasma_frequency_eV": 0.68, "resistivity_times_mean_free_path_along_best_axis_1e-16_ohm_m2": 221, "resistivity_times_mean_free_path_along_worst_axis_1e-16_ohm_m2": null}, "ground_state": {"method": "r²SCAN+rVV10", "program": "dft", "energy_above_hull_meV_per_atom": 43, "magnetic_order": "none"}, "notes_on_the_results": {"notes": ["The plasma frequency is 0.68 eV in the ab plane and 0.00 along c, with a root mean square of 0.55. On their own k-mesh, these sums have 0.068 states per eV and atom at the Fermi level.", "The resistivity times λ is 221 × 10⁻¹⁶ Ω m² in the ab plane and over 100000 along c, with a harmonic mean of 332. A product of over 999 isn't given as a value, since it is only rough, and the k-mesh's noise can make it far too low.", "A plasma frequency under 0.2 eV may be mostly the k-mesh's noise.", "In this method it has few carriers, whose number rests on a slight overlap of the bands, so these figures are only rough.", "The remaining notes are on the crystal's structure and ground state.", "The crystal's relaxation moved far from the starting structure.", "The ground state's bands, in r²SCAN+rVV10, touch or overlap only slightly, and that functional can close a real gap."]}, "run_times": {"this_property": ["r²SCAN+rVV10 single point with band energies, 5 runs (12 atoms, 225 k-points): from 14 s (bands at 48 k-points) to 44 s (bands at 320 k-points) on 16 vCPUs (AMD EPYC), summing to 2.8 min.", "BoltzTraP2, band interpolation and Boltzmann transport, 3 runs (12 atoms, 3 bands): from 3 s (48 irreducible k-points) to 4 s (305 irreducible k-points) on 4 vCPUs (AMD EPYC), summing to 10 s.", "Together these used 46 vCPU-minutes."]}}